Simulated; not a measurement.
{"formula": "LiAl(CN2)2", "space_group": "Pbcn", "property": "lattice thermal conductivity", "of": {"temperature_K": 300}, "method": {"name": "the phonons' Boltzmann equation with three-phonon, four-phonon and isotope scattering, and wave-like tunnelling between branches, on forces from r²SCAN", "program": "The DFT code, phono3py 4.13 and FourPhonon 1.3, with our own scripts for the force constants", "known_error": "Our test against measurement left out runs that failed such a check."}, "notes": ["The crystal is taken as perfectly ordered, and any mixing of its elements on one kind of site, as in a solid solution, would usually lower the conductivity, and greatly if their masses differ widely.", "An element's sites are numbered in the order in which the structure lists them.", "Wavevectors q are in the reciprocal axes of the conventional cell.", "The remaining notes are on the crystal's structure and ground state.", "The gap in r²SCAN is typically 20 to 30% too narrow, by our tests."], "caution": "Some of these results are doubtful; see the notes after them.", "values": {"conductivity_W_per_m_K": null}, "structure": {"cell": {"a": 9.17, "b": 6.406, "c": 5.381}, "sites": [["Li", "4c", 0, 0.1177, 0.25], ["Al", "4c", 0, 0.6216, 0.25], ["C", "8d", 0.2464, 0.3697, 0.088], ["N", "8d", 0.1138, 0.3986, 0.0659], ["N", "8d", 0.1238, 0.1549, 0.6081]], "relaxed_in": "r²SCAN", "starting_structure": "a calculated one from the Materials Project"}, "ground_state": {"method": "r²SCAN", "program": "dft", "energy_above_hull_meV_per_atom": 0, "magnetic_order": "none"}, "notes_on_the_results": {"notes": ["The conductivity isn't settled, since the mesh of phonons is too coarse for it.", "The solution itself came to 6.97 W/(m K), as a mean over directions. That and the figures below may be far off, and count as no values. The force constants were fitted to the forces in 46 randomly displaced supercells, with Born charges found by perturbation theory with r²SCAN.", "By direction, the solution came to 10.0 W/(m K) along a, 4.23 along b and 6.67 along c.", "The heat capacity is 2.61 MJ/(m³ K). In displacements as large as classical thermal motion's, the cubic forces are 14% of the harmonic ones. The strongest bonds set that figure, which says little of a loosely held atom. Over all the modes, most of which carry little heat, the phonons' widths are on average 3.2% of their frequencies, and would be 1.2% without four-phonon scattering. Four-phonon collisions make 20% of the scattering of those that carry the heat.", "Half of the heat is carried by phonons below 104 cm⁻¹, and nine tenths below 310, in a spectrum that reaches 2305 and whose widest gap runs from 1385 to 2094. Half is carried by free paths of over 23 nm, in modes that hold 0.98% of the heat capacity. Half is carried by phonons that are faster than 4.3 km/s, and half by those that live longer than 4.0 ps. These medians follow whichever modes still carry the heat, so more scattering can raise them. Those figures are of the mean over directions. In the worst one, half of the heat is carried by modes that hold 0.55% of the heat capacity, and the carriers' velocities have a median component that way of 3.1 km/s, and their lifetimes a median of 4.0 ps. In the best, those are 0.32%, 4.7 km/s and 4.9 ps.", "By frequency, in steps of 50 cm⁻¹ from zero, the shares of the heat are 12, 28, 36, 7, 6, 1, 2 and 3%, with 5% above 400. By branch, counted from the lowest at each wavevector, the first 6 carry 18, 21, 10, 14, 16 and 2%, and the other 90 together 19%.", "These are the 8 modes with the largest shares of the heat on this mesh of 175 wavevectors, each with its number of equivalent wavevectors, its frequency, speed and lifetime, and their joint share: branch 5 at q = (1/5, 1/5, 0), ×4, 108 cm⁻¹, 11 km/s, 5.8 ps, 5.4%; branch 5 at q = (1/5, 0, 0), ×2, 100 cm⁻¹, 13 km/s, 9.3 ps, 5.3%; branch 4 at q = (1/5, 0, 1/7), ×4, 104 cm⁻¹, 11 km/s, 5.7 ps, 5.0%; branch 2 at q = (1/5, 1/5, 1/7), ×8, 90 cm⁻¹, 6.0 km/s, 7.2 ps, 3.6%; branch 4 at q = (1/5, 1/5, 1/7), ×8, 118 cm⁻¹, 7.7 km/s, 3.7 ps, 3.0%; branch 1 at q = (0, 0, 1/7), ×2, 31 cm⁻¹, 3.6 km/s, 39 ps, 2.3%; branch 2 at q = (1/5, 0, 1/7), ×4, 71 cm⁻¹, 6.5 km/s, 6.9 ps, 2.1%; branch 1 at q = (0, 1/5, 0), ×2, 32 cm⁻¹, 3.5 km/s, 30 ps, 2.0%. The modes nearest Γ also stand for the longer waves that the mesh misses, so their shares, and those of the lowest frequencies, depend on the mesh. The four-phonon rates are sampled at random, so the lifetime and share of a mode that is scattered mostly that way can be far off.", "It would be 28% higher without four-phonon scattering, 1% higher with one isotope of each element, and the same by relaxation times. Tunnelling between modes gives 11% of it, or 0.79 W/(m K), which is left out of the shares of the heat above. Our own correction for the longest sound waves, which phono3py's mesh samples poorly, gives 13% of the conductivity. In grains of 100 nm, whose walls scatter every phonon, it is 5.42 W/(m K), or 78% as much. That includes 0.79 W/(m K) of tunnelling, which was calculated again with the walls' scattering added to the modes' widths. Of the heat in those grains, tunnelling aside, half is carried below 108 cm⁻¹ and nine tenths below 354, and the lowest three branches carry 46%. With tunnelling, the conductivity within such a grain is 7.51 W/(m K) along a, 3.40 along b and 5.36 along c. Tunnelling isn't calculated again for the mean values without four-phonon scattering and with one isotope of each element, but is held at 0.79 W/(m K).", "By the fitted force constants, the lowest optical mode at Γ is 86 cm⁻¹, moving the atoms mostly along b, with 65% of its kinetic energy on N (36% on N2 and 30% on N1) and 27% on Al; and the lowest mode of the waves that double the cell, at q = (1/2, 0, 0), is 53 cm⁻¹, moving the atoms mostly along b, with 56% of its kinetic energy on N (29% on N2 and 27% on N1), 25% on Al and 11% on C. A mode can be low because its atoms are heavy, so these shares needn't show which atom is held most loosely.", "The widths and the four-phonon share may be too high, and the conductivity too low, since the crystal has stiff bonds, with phonons up to 2305 cm⁻¹, and where such bonds swing, as in a molecular ion, this method can overstate four-phonon scattering.", "A separate calculation of its harmonic spectrum, by frozen waves, found no imaginary mode at its own wavevectors."]}, "run_times": {"this_property": ["Drawing of randomly displaced supercells: 3 s on 4 vCPUs (AMD EPYC).", "r²SCAN single point, 50 runs: from 7 s (128 atoms, 2 k-points) to 20 s (160 atoms, 6 k-points) on 16 vCPUs (AMD EPYC), summing to 9.9 min.", "r²SCAN DFPT permittivity and Born charges with their ground state (32 atoms, 36 k-points, further k-points of its own for the field's response): 18 s on 16 vCPUs (AMD EPYC).", "phono3py and FourPhonon, phonon Boltzmann transport with three-phonon scattering and randomly sampled four-phonon processes, after a fit of force constants to given forces (32 atoms, 175 three-phonon q-points): 8.4 min on 16 vCPUs (Intel Xeon).", "Together these used 5.0 vCPU-hours."]}}